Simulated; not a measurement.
{"formula": "Na2SbF5", "space_group": "P2_12_12_1", "property": "relaxed structure and formation energy", "method": {"name": "r²SCAN", "program": "dft", "known_error": "On oxides and halides in our tests, it missed measured formation enthalpies by 0.07 eV per atom and volumes by 1% on average. Its competing phases and elements may have used one too. Put on one zero, their energies agreed within 0.13 meV per atom in nine of ten, but about one magnetic run in fifty ended in another state."}, "notes": ["A learned potential took the relaxation's first steps, and DFT finished it. No distortion of lower symmetry was looked for, except any that an order of spins or orbitals brings, so the crystal may be unstable against one.", "The values with spin–orbit coupling rest on a further run, with no atom moved. All the others leave it out.", "The hull is built from a list of measured and predicted phases of these elements, in the same method. Most of those were relaxed by a learned potential and then loosely by DFT, which in a few left the potential's cell as it was.", "A label such as Na1 counts that element's sites, in the structure's order.", "The formation energy is relative to bcc Na, rhombohedral Sb and F₂ molecules.", "The gap of a halide in r²SCAN is typically 25 to 35% too narrow, by our tests."], "caution": "Some of these results are doubtful; see the notes after them.", "values": {"formation_energy_eV_per_atom": -2.776, "energy_above_hull_meV_per_atom": 0, "cohesive_energy_eV_per_atom": 3.91, "band_gap_eV": 5.4, "gap_is_direct": false, "least_direct_gap_eV": 5.42, "density_g_per_cm3": 3.59, "volume_Å3_per_atom": 15.19, "magnetic_order": "none", "formation_energy_with_spin_orbit_eV_per_atom": -2.77, "band_gap_with_spin_orbit_eV": 5.36, "least_direct_gap_with_spin_orbit_eV": 5.38, "dimensions_of_bonding": 3, "is_polar": false, "nearest_neighbours_Å": {"Sb–F": 2.01, "Na–F": 2.23}, "neighbours": {"Na1": "6 F at 2.24 to 2.39 Å", "Na2": "7 F (6 at 2.23 to 2.51 and 1 at 2.86 Å)", "Sb": "5 F at 2.01 to 2.11 Å", "F1 and F2": "1 Sb at 2.07 to 2.09 Å and 2 Na at 2.23 to 2.28 Å", "F3": "1 Sb at 2.09 Å and 3 Na (1 at 2.27, 1 at 2.34 and 1 at 2.86 Å)", "F4 and F5": "1 Sb at 2.01 to 2.11 Å and 3 Na at 2.26 to 2.51 Å"}, "shortest_distances_of_other_pairs_Å": {"Na–Sb": 3.41, "Na–Na": 3.51}, "lowest_mixture_of_other_formulas": [{"formula": "NaSbF4", "space_group": "P2_1/c", "share_of_atoms": 0.75, "formation_energy_eV_per_atom": -2.691, "structure_is_from": "the Materials Project"}, {"formula": "NaF", "space_group": "Fm-3m", "share_of_atoms": 0.25, "formation_energy_eV_per_atom": -2.951, "structure_is_from": "the Materials Project"}], "energy_above_that_mixture_meV_per_atom": -19}, "measured": ["Measured: density 3.541 g/cm³ (orthorhombic, X-ray)."], "structure": {"cell": {"a": 5.414, "b": 8.092, "c": 11.098}, "sites": [["Na", "4a", 0.0027, 0.1103, 0.2385], ["Na", "4a", 0.0799, 0.6447, 0.9352], ["Sb", "4a", 0.0128, 0.0766, 0.8797], ["F", "4a", 0.1135, -0.0015, 0.7091], ["F", "4a", 0.1384, 0.5554, 0.4475], ["F", "4a", 0.1811, 0.36, 0.2058], ["F", "4a", 0.1735, 0.3627, 0.627], ["F", "4a", 0.2185, 0.1022, 0.4259]], "relaxed_in": "r²SCAN", "before_relaxation": {"source": "a calculated one from the Materials Project", "space_group": "P2_12_12_1", "cell": {"a": 5.401, "b": 7.999, "c": 11.084}, "sites": [["Na", "4a", 0.0075, 0.102, 0.2407], ["Na", "4a", 0.0733, 0.6468, 0.9369], ["Sb", "4a", 0.0067, 0.0812, 0.8831], ["F", "4a", 0.1068, 0.0043, 0.7121], ["F", "4a", 0.1393, 0.5514, 0.4437], ["F", "4a", 0.1726, 0.3536, 0.1991], ["F", "4a", 0.1798, 0.3648, 0.626], ["F", "4a", 0.2238, 0.0998, 0.4268]]}}, "notes_on_the_results": {"notes": ["Through its 6 F, Na1 shares edges with 3 Na and 2 Sb, and corners with 4 Na (Na–F–Na 123 to 137°) and 2 Sb. Through its 7 F, Na2 shares edges with 5 Na and 3 Sb, and corners with 2 Na and 1 Sb. Through its 5 F, Sb shares edges with 5 Na, and corners with 3 Na.", "Learned potentials relaxed some other structures of this formula and put them higher, and DFT didn't calculate them, so one may still be lower. The nearest is in space group Cmcm, and is estimated to lie about 50 meV per atom higher.", "The relaxed crystal is itself among the listed phases, one from the Materials Project, and the Materials Project or the COD lists a sample in its space group.", "No moments survive from a start with parallel spins.", "The band gap is indirect, from a point near k = (0.42, 0, 0) to the zone-boundary point k = (0.5, 0, 0.5). At their nearest, the two edges' k-points lie 0.30 Å⁻¹ apart. The least direct gap lies at the zone-boundary point k = (0.5, 0, 0.5). Here k is in the reciprocal axes of the conventional cell."]}, "run_times": {"relaxation_and_ground_state": ["The learned potential PET-MAD, first guess at the structure, which DFT may not use (32 atoms): 12 s on 4 vCPUs (Intel Xeon).", "r²SCAN single point, 2 runs (32 atoms): 22 s (12 k-points) and 61 s (24 k-points, spin-polarised) on 4 vCPUs (AMD EPYC).", "r²SCAN single point (32 atoms, 90 k-points): 18 s on 16 vCPUs (AMD EPYC).", "r²SCAN relaxation (32 atoms, 24 k-points, 7 steps): 24 s on 16 vCPUs (AMD EPYC).", "r²SCAN single point with band energies, 2 runs (32 atoms, 24 k-points): 21 s (bands at 29 k-points) and 35 s (bands at 60 k-points) on 16 vCPUs (AMD EPYC).", "r²SCAN single point with band energies (32 atoms, 24 k-points, bands at 7 k-points): 41 s on 4 vCPUs (AMD EPYC).", "r²SCAN+SOC single point with band energies (32 atoms, 12 k-points, bands at 14 k-points): 58 s on 16 vCPUs (AMD EPYC).", "Together these used 51 vCPU-minutes."]}}